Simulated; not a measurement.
{"material": "amorphous Sb₂₁As₁₀Se₆₉", "nominal_atomic_percent": {"As": 10.0, "Sb": 21.0, "Se": 69.0}, "how_its_cells_were_made": "A learned potential (a NEP) cooled 6 melts of about 100 atoms (starting temperature 1200 K) at 0.7 K/ps, under 0.3 GPa, and another, PET-MAD, annealed them. VASP, in r²SCAN+rVV10 without spin, then relaxed each glass's atoms and volume at 0 K. The melts were cooled under a load, which was chosen to bring six trial glasses near their measured densities. So fast a quench leaves more disorder than a real glass has, and the composition may really crystallise or unmix.", "cell": "Number 6 of 6. One cell's values scatter about the glass's.", "atoms_in_the_cell": {"As": 10, "Sb": 22, "Se": 71}, "structure": {"method": "A learned potential's quench, last relaxed in r²SCAN+rVV10 by our DFT code.", "cubic_cell_side_angstrom": 14.485, "positions_angstrom": {"As": [[10.51, 0.61, 12.63], [3.48, 13.02, 10.01], [3.24, 6.66, 12.64], [12.06, 8.67, 11.77], [8.78, 9.69, 11.96], [8.75, 12.57, 10.03], [10.36, 7.41, 9.21], [4.57, 6.48, 9.09], [13.74, 2.87, 0.45], [11.98, 10.21, 2.28]], "Sb": [[4.6, 1.26, 2.72], [4.57, 8.6, 1.54], [11.22, 4.36, 6.9], [7.86, 2.38, 10.67], [0.45, 10.53, 12.31], [12.08, 5.84, 0.89], [9.02, 8.38, 1.26], [0.77, 3.03, 8.97], [0.8, 14.43, 1.74], [12.65, 14.39, 9.51], [9.29, 0.22, 7.28], [0.76, 10.83, 7.48], [14.07, 7.69, 6.06], [11.76, 3.17, 3.52], [12.29, 13.32, 4.53], [7.6, 6.77, 5.11], [1.42, 0.68, 12.35], [7.45, 4.59, 13.49], [4.92, 3.16, 6.76], [1.35, 9.49, 3.21], [7.81, 2.69, 4.18], [3.19, 12.06, 13.84]], "Se": [[2.45, 9.52, 10.9], [1.69, 3.63, 4.87], [3.76, 11.31, 8.21], [7.58, 10.79, 5.59], [2.08, 9.23, 0.74], [3.9, 12.42, 6.15], [6.69, 0.37, 3.95], [10.04, 6.75, 13.96], [3.88, 14.36, 12.81], [9.42, 12.04, 0.02], [7.32, 9.16, 13.86], [13.46, 2.14, 10.72], [12.78, 0.52, 2.54], [9.49, 5.28, 8.58], [5.31, 6.94, 11.37], [2.79, 5.29, 1.64], [7.06, 11.12, 10.96], [0.64, 0.72, 6.94], [13.35, 10.22, 10.31], [4.56, 10.1, 3.67], [3.52, 6.93, 3.25], [4.44, 5.56, 0.01], [3.64, 0.38, 8.46], [13.02, 10.06, 6.28], [1.63, 2.21, 0.54], [14.18, 7.54, 3.44], [10.5, 5.61, 3.59], [13.08, 1.39, 6.27], [10.97, 12.51, 7.56], [13.62, 4.76, 13.49], [13.81, 8.34, 13.37], [6.72, 11.09, 3.45], [11.32, 10.67, 14.39], [10.07, 0.33, 4.8], [2.43, 4.5, 11.94], [14.39, 13.66, 13.95], [2.16, 1.39, 5.02], [1.96, 8.69, 6.8], [11.67, 13.21, 11.61], [10.7, 3.56, 1.16], [5.66, 1.5, 0.37], [10.65, 1.56, 9.04], [8.18, 0.23, 12.15], [3.82, 13.24, 2.31], [14.06, 11.43, 2.53], [6.1, 4.71, 8.46], [7.99, 2.53, 6.83], [1.65, 12.37, 5.4], [5.81, 3.19, 12.04], [1.1, 13.14, 10.5], [11.23, 6.68, 5.58], [7.22, 13.65, 8.44], [13.63, 4.83, 7.64], [10.37, 14.14, 0.36], [9.59, 10.86, 8.47], [10.54, 11.78, 3.34], [7.11, 6.95, 2.45], [14.01, 4.06, 2.58], [7.6, 2.71, 0.95], [5.91, 8.27, 8.19], [8.47, 7.6, 10.75], [9.05, 8.94, 5.44], [12.17, 6.6, 10.61], [5.62, 4.11, 4.38], [5.33, 7.75, 5.98], [5.35, 12.2, 0.79], [9.48, 3.88, 12.06], [3.25, 2.17, 9.95], [2.72, 4.64, 6.77], [0.87, 5.26, 10.32], [4.25, 10.16, 12.3]]}}, "density": {"method": "The volume that VASP's r²SCAN+rVV10 gave after the learned potential's quench.", "known_error": "It was about 4% under the measured density in 32 chalcogenide glasses and films.", "g_per_cm3": 4.94}, "thermal_conductivity": {"method": "Calculated by the harmonic theory of Allen and Feldman, in r²SCAN+rVV10 without spin, by our plane-wave PAW DFT code. That relaxed the cell's atoms again at its volume, to 0.003 eV/Å, and found its force constants by perturbation theory, at 300 eV and Γ. They were interpolated to 4×4×4 wavevectors. The long-ranged forces of the Born charges are left out in this cell, where the filled and empty levels at that k-point, which may be a defect's, lie within 0.5 eV, and the levels there are smeared by 0.05 eV. A mode's diffusivity sums its couplings to the others by the heat flux, and we gave that sum's delta function a Gaussian's standard deviation of 0.32 meV, which is four spacings of the lower half of the modes. The modes have Bose–Einstein statistics, and the structure is frozen at every temperature. Anharmonicity, the long free paths of sound waves, any electrons' heat and a film's interfaces are left out.", "known_error": "It usually reads low, and it failed its check on changes. For about 35 chalcogenide glasses and films at room temperature, it gave a median of about 0.75 of the measured value, and 0.6 to 1.15 for eight in ten. Most bulk selenides read about 0.7, as did Ge₂Sb₂Te₅, the best-measured film, while one laboratory's films and two Te-rich glasses mostly read high. It followed the changes among bulk Ge–Ga–Se glasses, but among like tellurides it did worse than assuming none. Other temperatures are unchecked, and many such glasses soften or crystallise below 600 K.", "at_300_k_w_per_m_k": 0.145, "along_x_y_and_z_at_300_k_w_per_m_k": [0.138, 0.14, 0.157], "by_temperature_w_per_m_k": {"100 K": 0.133, "150 K": 0.14, "200 K": 0.143, "250 K": 0.144, "300 K": 0.145, "400 K": 0.146, "500 K": 0.146, "600 K": 0.146}}, "run_times": ["r²SCAN+rVV10 relaxation, perturbation theory and Allen–Feldman sums in our DFT code (103 atoms): 1,235 s on 16 vCPUs (AMD EPYC)."]}